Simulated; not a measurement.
{"formula": "Sr2ScGeSe5", "space_group": "Cmc2_1", "property": "surface energy and work function", "of": {"face": "(0 0 1)", "terminations": ["Sr, with Se at 0.25 Å beneath it as cut", "Se, with Sr at 0.63 Å, Se at 1.27 Å and Ge at 2.14 Å beneath it as cut"]}, "method": {"name": "r²SCAN+rVV10 on a slab", "program": "dft", "known_error": "In our r²SCAN tests, work functions were 0.2 eV too low on average and up to 0.7 (37 faces of 16 crystals), and five elements' mean surface energies within 21% of measurement; compounds' are untested."}, "notes": ["The surface stress is rough: in our test on one face of a metal, it went from 0.8 to 1.9 N/m with the mesh and the thickness.", "The slab's two sides differ, so its energy and stress are their means, and any pair of numbers is in the order of the terminations.", "The slab is bare and stoichiometric. A learned potential (PET-OMat) chose its cut and starting positions, from which r²SCAN+rVV10 relaxed it, with its middle held. A reconstruction may have been missed, and no other thickness was tried."], "values": {"mean_surface_energy_J_per_m2": 0.73, "work_function_eV": [2.35, 4.07], "mean_tensile_surface_stress_averaged_over_directions_N_per_m": 0.3, "outer_atoms_move_out_from_slab_middle_A": [{"Sr": -0.42}, {"Se": 0.09}]}, "structure": {"cell": {"a": 4.291, "b": 17.792, "c": 12.308}, "sites": [["Sr", "4a", 0, 0.1192, 0], ["Sr", "4a", 0, 0.1266, 0.3641], ["Sc", "4a", 0, 0.2088, 0.6592], ["Ge", "4a", 0, 0.4421, 0.2416], ["Se", "4a", 0, 0.0486, 0.6494], ["Se", "4a", 0, 0.2945, 0.0205], ["Se", "4a", 0, 0.3116, 0.3119], ["Se", "4a", 0, 0.3538, 0.6794], ["Se", "4a", 0, 0.4988, 0.9154]], "relaxed_in": "r²SCAN+rVV10", "starting_structure": "a calculated one from the Alexandria database", "slab": {"atoms": 18, "thickness_A": 12.3, "surface_cell": {"a": 4.29, "b": 9.15, "gamma": 76.4}}}, "ground_state": {"method": "r²SCAN+rVV10", "program": "dft", "energy_above_hull_meV_per_atom": 58, "magnetic_order": "none"}, "notes_on_the_results": {"notes": ["The cut breaks 15.7 Sr–Se (3.21 to 3.39 Å) bonds per nm², besides 2.6 Sr–Se (3.78 Å) contacts, for the two new faces together.", "Another cut of this face gives 0.73 J/m², as the mean of its two sides."]}, "run_times": {"this_property": ["The learned potential PET-OMat, first guess at the structure, which DFT may not use (18 atoms): 13 s on 4 vCPUs (AMD EPYC).", "The learned potential PET-OMat, screening and relaxations of candidate slabs, 3 runs (at most 112 atoms): from 62 s (1 face) to 8.6 min (15 faces) on 16 vCPUs, summing to 11 min.", "r²SCAN+rVV10 relaxation in a fixed cell, 4 runs (cell with vacuum): from 1.7 min (18 atoms, 36 k-points, 7 steps) to 10 min (90 atoms, 9 k-points, 10 steps) on 16 vCPUs (Intel Xeon), summing to 18 min.", "r²SCAN+rVV10 single point, 8 runs: from 52 s (18 atoms, 520 k-points) to 5.9 min (90 atoms, 20 k-points, cell with vacuum) on 16 vCPUs, summing to 23 min.", "Together these used 14 vCPU-hours.", "These runs were for 4 cuts of its faces together."]}}